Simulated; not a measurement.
{"subject": "Segregation of Sn to the coincidence interface of Mo(110) with O-terminated α-quartz SiO2(0001)", "series": ["Guests at the coincidence interface of Mo(110) with O-terminated α-quartz SiO2(0001), in which the guest changes", "Sn at the interfaces of Mo (bcc), in which the other material or the faces that meet changes"], "method": "Plane-wave PAW r²SCAN, at a cutoff of 540 eV, with no spin–orbit coupling, zero-point energy or entropy. The periodic cell has 203 sites and one guest for every 1.19 nm² of the interface, 9.5 Å from its images. Its size is fixed, and its second interface, whose atoms are held, is 12.6 Å away across the Mo. The learned potential PET-MAD proposed forms at the interface from 48 starts. r²SCAN relaxed 7 of those forms, mostly the likeliest to be lowest. The perfect crystal, in a cell of 128 sites, was searched likewise. The starts had the guest both on sites and in holes, and an atom that it replaces goes to the perfect crystal. A guest beside a vacancy wasn't tried, and a large one may lie lower there. Nor was it tried on the sites of the SiO2 or inside that, where it may lie lower. Relaxations ran to 0.015 eV/Å, looser than the program's default, on 3 k-points with a Gaussian smearing of 0.25 eV. Each energy is a single point on 20 k-points, at a smearing of 0.15 eV, with a search for lower electronic states, extrapolated to no smearing. In those the program solves a few k-points and interpolates to the rest, which isn't its default, and the search's trials take a coarser mesh. The other cells' meshes are about as dense. The other methods are such single points on r²SCAN's lowest structures, scaled to their own volume of Mo: PBEsol (510 eV, lengths × 0.9932) and RPBE (510 eV, lengths × 1.008). Neighbours are an element's atoms up to 1.25 times as far as its nearest. A segregation energy is a form's energy less that of the guest's lowest form in the perfect crystal, so a negative one means that the interface binds it. Whether the guest would dissolve or precipitate isn't tested.", "known_errors": "In our tests on 6 cases at interfaces, twice the area moved the lowest segregation energy by 0.04 eV on average (8% of the mean size, and at most 0.11 eV), and the change in the work of separation by 0.07 eV on average (8% of the mean size, and at most 0.18 eV). Harder searches on other potentials found a form over 0.05 eV lower, in the bulk or at the interface, in none of 20 random cases, and on the faces in 4 of 20. None of those tests had a compound wire or SiO2. ", "lab_check": "Too few measurements could be compared to pass or fail our segregation energies at interfaces. Against the only one, a loosely measured enthalpy at Al's interface with Al₂O₃, r²SCAN bound the guest too weakly, by 57% of the measured size.", "clean_interface": {"method": "r²SCAN", "surface_cells_of_wire_and_partner": [17, 6], "angle_between_their_shortest_lattice_vectors_deg": 4.7, "wire_strain_percent": 0, "partner_principal_strains_percent": [-0.9, -4.3], "wire_thickness_A": 12.6, "partner_thickness_A": 11.2, "wire_atoms_in_a_full_layer": 17, "wire_atoms_added_at_the_interface": -1, "wires_outer_layers": [{"atoms": 16, "spacing_from_the_partners_first_layer_A": 1.59}], "pairs_across_the_interface": {"Mo-O": {"shortest_A": 2.06, "within_2.64_A": {"pairs_per_nm2": 23.5, "mean_A": 2.2}}, "Mo-Si": {"shortest_A": 2.78, "within_3.18_A": {"pairs_per_nm2": 8.4, "mean_A": 3.01}}}, "parted_face": "The faces keep the interface's own arrangement or number of atoms, so they aren't both perfect.", "work_of_adhesion_against_a_perfect_face_J_m2": 6.02, "work_of_parting_one_layer_within_the_wire_J_m2": 5.9, "bonds_that_the_partners_bare_face_formed_A": {"O-O": [1.44, 1.45, 1.61, 1.62]}, "partner": "Every layer of it has distorted, by 0.21 to 0.85 Å.", "found_by": "learned potentials' searches over translations and the number of the wire's atoms, with the lowest forms relaxed in r²SCAN. The orientation and termination were chosen, and the interface was kept sharp."}, "in_the_perfect_crystal": [{"form": "in place of Mo", "r²SCAN": {"site_without_the_guest": {"neighbours": "14 Mo at a mean 2.91 Å", "Voronoi_volume_A3": 15.6}, "guest_to_neighbours_A": {"Mo": [2.8, 2.8, 2.8, 2.8, 2.8, 2.8, 2.8, 2.8, 3.14, 3.14, 3.14, 3.14, 3.14, 3.14]}, "guest_Voronoi_volume_A3": 16.5, "largest_move_of_the_host_A": 0.07, "guest_Bader_charge_e": -0.22}}], "at_the_interface": [{"form": "interstitial, 0.8 Å from the plane", "such_places_per_nm2": 0.84, "r²SCAN": {"nearest_site_of_the_clean_cell_A": 2.59, "guest_to_neighbours_A": {"Mo": [2.75, 2.77, 2.77, 2.79, 2.88, 2.89, 3.02, 3.09, 3.09, 3.15], "O": [3.1, 3.19, 3.22, 3.23, 3.23, 3.24, 3.42], "Si": [3.5, 3.78]}, "guest_Voronoi_volume_A3": 17.6, "largest_move_of_the_host_A": 0.43, "guest_Bader_charge_e": -0.02, "segregation_energy_eV": -0.7}}, {"form": "in place of Mo, 2.9 Å from the plane (the roomiest site)", "such_places_per_nm2": 0.84, "r²SCAN": {"site_without_the_guest": {"neighbours": "13 Mo at a mean 2.93 Å", "Voronoi_volume_A3": 17.5}, "guest_to_neighbours_A": {"Mo": [2.76, 2.77, 2.78, 2.83, 2.86, 2.92, 2.98, 2.99, 3.05, 3.15, 3.3, 3.33, 3.34]}, "guest_Voronoi_volume_A3": 19.3, "largest_move_of_the_host_A": 0.27, "guest_Bader_charge_e": -0.17, "segregation_energy_eV": -0.4}}, {"form": "in place of Mo, 0.9 Å from the plane", "such_places_per_nm2": 0.84, "r²SCAN": {"site_without_the_guest": {"neighbours": "1 O at a mean 2.09 Å and 10 Mo at a mean 2.84 Å", "Voronoi_volume_A3": 15.6}, "guest_to_neighbours_A": {"O": [2.26], "Mo": [2.71, 2.75, 2.78, 2.83, 2.98, 3.03, 3.08, 3.09, 3.14, 3.16], "Si": [3.1]}, "guest_Voronoi_volume_A3": 18.0, "largest_move_of_the_host_A": 0.31, "guest_Bader_charge_e": 0.18, "segregation_energy_eV": -0.37}}, {"form": "in place of Mo, 0.6 Å from the plane", "such_places_per_nm2": 0.84, "r²SCAN": {"site_without_the_guest": {"neighbours": "2 O at a mean 2.26 Å and 6 Mo at a mean 2.76 Å", "Voronoi_volume_A3": 15.3}, "guest_to_neighbours_A": {"O": [2.51, 2.57], "Mo": [2.73, 2.79, 2.87, 2.93, 2.94, 2.98, 3.13, 3.17, 3.37, 3.37]}, "guest_Voronoi_volume_A3": 18.1, "largest_move_of_the_host_A": 0.4, "guest_Bader_charge_e": 0.26, "segregation_energy_eV": -0.3}}, {"form": "in place of Mo, 0.9 Å from the plane", "such_places_per_nm2": 0.84, "r²SCAN": {"site_without_the_guest": {"neighbours": "2 O at a mean 2.13 Å, 8 Mo at a mean 2.81 Å and 1 Si at a mean 2.78 Å", "Voronoi_volume_A3": 14.8}, "guest_to_neighbours_A": {"O": [2.02], "Mo": [2.71, 2.78, 2.8, 2.9, 2.92, 2.99, 3.06, 3.18, 3.31]}, "guest_Voronoi_volume_A3": 17.4, "largest_move_of_the_host_A": 0.65, "guest_Bader_charge_e": 0.42, "segregation_energy_eV": -0.19}}, {"form": "in place of Mo, 0.7 Å from the plane (the tightest site)", "such_places_per_nm2": 0.84, "r²SCAN": {"site_without_the_guest": {"neighbours": "3 O at a mean 2.34 Å, 7 Mo at a mean 2.78 Å and 1 Si at a mean 2.90 Å", "Voronoi_volume_A3": 14.2}, "guest_to_neighbours_A": {"O": [2.65, 2.75, 2.85], "Mo": [2.7, 2.71, 2.75, 2.78, 2.79, 2.94, 3.06, 3.09, 3.12], "Si": [3.12]}, "guest_Voronoi_volume_A3": 16.9, "largest_move_of_the_host_A": 0.46, "guest_Bader_charge_e": 0.15, "segregation_energy_eV": 0.2}}], "lowest_form": {"segregation_energy_eV": {"r²SCAN": -0.7, "PBEsol": -0.89, "RPBE": -0.55}, "agreement": "The methods agree on the sign. In r²SCAN, PBEsol and RPBE the interface binds the guest. They span 0.34 eV, or 38% of the largest."}, "cohesion": {"method": "The cell is parted between its two materials by 13 Å of vacuum, with a dipole correction, and relaxed. The change in the work of separation is the guest's energy on the faces less that in its lowest form at the interface (Rice and Wang's measure), so a positive one strengthens it and a negative one embrittles it. This is ideal brittle parting, with no plasticity, and it matters only as far as the guest gathers there. r²SCAN relaxed 1 of the potential's forms on the faces. The two materials stay joined at the cell's second interface.", "lab_check": "This sort missed its lab check, of the sign of a guest's effect on adhesion. With the guest in the lowest form that counted on either face, r²SCAN (in some cases r²SCAN+rVV10) had the right sign in 12 of 13 cases where it lowers a measured adhesion, and in 6 of 11 where it raises one (3 of 11 before we found values on oxides' faces unsound, and stopped counting them). With the guest kept on the wire's face those were 9 of 13 and 9 of 11. Most of the measurements are loose, and a bare face can be far more reactive than a real one.", "doubts": ["The bare oxygen-rich face is far more reactive than a real one, and the lowest way of pairing its oxygens wasn't searched for.", "Some of these results are doubtful; see the notes after them."], "with_the_guest_on_the_face_of_the_wire": {"form": "added, 0.5 Å beyond the outermost plane of the face of Mo", "r²SCAN": {"guest_to_neighbours_A": {"Mo": [2.88, 2.88, 2.88, 2.88, 3.08, 3.08, 3.14, 3.14, 3.42, 3.43]}, "largest_move_of_the_host_A": 0.11, "guest_Bader_charge_e": -0.28, "change_in_work_function_eV": 0.09, "segregation_energy_eV": -3.96}, "change_in_work_of_separation_eV_per_guest": {"r²SCAN": -3.26, "PBEsol": -3.06, "RPBE": -3.16}, "at_this_coverage": {"r²SCAN": {"J_m2": -0.44, "percent_of_the_clean_work": -7.2}}, "agreement": "The methods agree on the sign. In r²SCAN, PBEsol and RPBE it lowers the work of this parting, which may not be the easiest. They span 0.20 eV, or 6% of the largest."}, "with_the_guest_on_the_face_of_the_other_material": "No value is given. That parting may be the easier one.", "notes_on_the_results": {"doubts": ["In r²SCAN, PBEsol and RPBE, on the faces, the cell without the guest is magnetic, and the guest can change its moments.", "The clean Mo parts more easily within itself, so this isn't where the joint would break, and its own atoms may also gain by staying on the other face.", "So its faces are metastable, and the value of a guest that disturbs them is unsure by up to about 4.3 eV."]}}, "structure": {"about": "The lowest form at the interface, relaxed in r²SCAN, in Å, from the guest outwards. The interface is normal to z.", "cell": [[-5.457, 7.718, 0.0], [-11.824, -5.145, 0.0], [0.071, -0.825, 23.797]], "atoms": "Sn 0.00 0.00 0.00; Mo 0.94 1.31 -2.23; Mo -0.92 2.61 0.05; Mo -0.92 -1.37 -2.23; Mo 0.98 -2.61 -0.05; Mo 2.88 0.01 0.13; Mo -2.89 -0.06 0.13; Mo -1.63 -2.54 0.11; Mo -1.82 1.24 -2.17; Mo 1.73 2.56 0.06; O 2.24 1.19 1.77; Mo 1.85 -1.30 -2.20; O -2.33 -1.26 1.78; O -2.37 1.59 1.50; O 0.05 -2.67 1.82; O -0.55 0.41 3.16; O 2.34 -1.67 1.49; O -0.21 2.78 1.99; Si -1.25 1.79 2.73; Si 1.34 -2.27 2.71; O 0.96 -1.41 4.03; Mo 0.00 3.83 -2.23; Mo 3.63 1.28 -2.20; Mo -3.59 -1.36 -2.22; Mo -3.65 2.53 0.05; Mo 0.01 -0.03 -4.45; Mo 0.01 -3.90 -2.23; Mo 3.67 -2.59 0.05; Si -0.05 -0.25 4.54; Si 3.14 2.25 2.63; Si -3.07 -2.44 2.61; O 3.50 3.32 1.43; O -3.41 -3.45 1.36; Mo 0.94 4.98 -0.16; O -1.89 2.27 4.13; Mo -0.91 -5.03 -0.17; Mo -2.71 3.82 -2.18; Mo -4.53 1.26 -2.16; Mo -0.91 2.53 -4.44; Mo -2.72 -0.03 -4.43; Mo 4.55 -1.33 -2.15; Mo 2.75 -0.04 -4.43; Mo 2.76 3.84 -2.21; O -2.05 -3.16 3.62; Mo 0.93 -2.60 -4.44; Mo -2.73 -3.91 -2.20; Mo 4.62 2.49 -0.14; Mo -4.57 -2.59 -0.16; O 2.21 -3.49 3.28; O 2.28 2.93 3.79; Mo -5.36 -0.20 -0.05; Mo 5.38 0.12 0.03; Mo 1.83 2.54 -4.44; Mo -1.80 -2.62 -4.44; O 0.77 0.76 5.51; O -1.29 -0.78 5.43; O 4.44 1.61 3.34; O -4.69 0.60 3.40; O 5.22 -2.31 1.52; O -4.35 -1.98 3.47; O -5.19 2.40 1.56; Mo -3.62 2.53 -4.41; O 4.95 -0.92 3.73; Mo 3.64 -2.61 -4.42; O 3.32 0.32 5.36; Mo 3.67 5.27 0.15; Si -2.83 3.47 4.64; Si 4.65 0.47 4.48; Mo -3.67 -5.36 0.15; Si -4.79 -0.70 4.35; Si -5.86 1.33 2.56; Si 1.91 4.32 4.53; O 1.72 5.46 3.40; Si -2.02 -4.52 4.48; Si 6.02 -1.43 2.62; Si 2.11 0.60 6.38; O 0.55 4.10 5.35; O -6.59 0.21 1.62; Mo 0.92 1.23 -6.64; Mo 0.92 5.11 -4.43; O -3.86 -0.42 5.63; Mo -0.91 -1.32 -6.65; Mo 4.56 2.53 -4.45; Mo -4.54 -2.60 -4.43; O 6.64 -0.21 1.73; Mo -6.37 -1.30 -2.22; Mo 6.39 1.21 -2.21; Mo -0.90 -5.18 -4.43; Si -2.48 -0.30 6.42; O -1.44 -5.72 3.59; Mo -1.81 1.26 -6.64; Mo 1.84 -1.33 -6.64; Mo -5.45 -0.03 -4.43; Mo 5.47 -0.04 -4.44; O -1.17 -4.20 5.81; O -4.15 2.88 5.34; O 3.44 -3.32 5.68; O -2.30 1.20 6.98; O 0.82 -2.84 6.94; Mo 0.01 3.82 -6.65; Mo 3.63 1.26 -6.65; Mo -3.64 -1.32 -6.64; Mo 3.65 5.12 -4.44; Mo -7.28 1.27 -2.16; Mo 0.01 -3.91 -6.64; O 2.03 -0.62 7.42; Mo -3.63 -5.19 -4.43; Mo 7.30 -1.34 -2.17; Si 0.30 -4.27 6.46; Si -0.60 4.31 6.45; O -3.51 -4.95 4.91; O 2.35 1.94 7.25; O 3.08 4.71 5.57; O -6.30 -0.91 4.87; O 5.86 0.82 5.48; O -0.59 3.08 7.50; Mo -2.72 3.82 -6.66; Mo -4.55 1.24 -6.65; Mo 2.72 3.83 -6.68; Mo -2.73 -3.90 -6.65; Mo 4.57 -1.33 -6.66; O -2.59 -1.26 7.71; Si 1.49 -1.96 8.11; Si -1.46 1.90 8.17; O -4.06 -3.25 6.85; Mo -0.01 -0.04 -8.86; O -0.52 0.79 8.83; Si -4.52 -4.61 6.12; O 4.66 3.08 7.05; O 5.11 -2.03 7.26; Si 3.67 2.34 8.10; Si -3.44 -2.56 8.15; Mo -0.86 2.52 -8.89; Mo -2.71 -0.04 -8.89; Mo 2.74 -0.06 -8.89; Mo 6.38 1.23 -6.67; Mo -6.37 -1.33 -6.67; Mo 0.88 -2.60 -8.91; O 0.33 -1.65 9.18; Mo -1.79 -2.61 -8.83; Mo 1.79 2.55 -8.87; Si -7.26 -0.72 6.15; O -5.21 2.50 7.75; O 2.71 -2.66 8.91; O 4.27 0.99 8.74; O -2.36 -3.52 8.86; O -6.82 0.54 7.06; Mo -3.62 2.54 -8.85; Si -0.08 -0.29 9.94; Mo -7.27 1.24 -6.67; O -2.40 2.53 9.33; Mo 7.30 -1.33 -6.68; Mo 3.67 -2.62 -8.91; O 1.62 4.87 8.79; O 7.33 -0.69 7.16; Mo 4.57 2.50 -8.87; Mo -4.57 -2.60 -8.91; O -5.03 0.30 9.04; Si -6.08 1.26 8.29; Mo 0.87 5.13 -8.97; Mo 5.44 0.00 -8.86; Mo -5.49 -0.02 -8.91; Si 6.38 -1.54 8.15; O 3.46 3.31 9.34; O -4.64 -2.22 9.18; O 1.17 0.32 10.75; Mo -3.62 -5.20 -8.90; Mo 3.67 5.10 -8.96; O -1.22 -0.71 11.02; Si 3.04 -3.74 10.07; Si 2.36 4.22 10.06; Mo 1.70 -1.38 -10.97; Mo 0.96 1.18 -11.10; Si 4.93 0.32 10.05; O 6.05 -0.64 9.42; Mo -1.77 1.26 -11.03; O -1.70 -5.95 9.39; Mo -6.38 2.54 -8.90; Si -2.22 -4.57 10.05; Si -5.01 -0.92 10.08; Mo -0.98 -1.31 -11.18; Mo 3.53 1.22 -10.96; Mo -3.62 -1.25 -10.94; O 1.53 3.23 11.07; O 3.99 -0.61 11.02; Mo 0.02 -3.99 -11.08; Mo -2.71 3.74 -10.94; O -3.87 -0.74 11.22; Mo 2.70 3.65 -11.00; Mo -0.05 3.93 -11.25; Mo -4.56 1.33 -10.96; Mo -2.68 -3.79 -11.01; O -1.15 -3.99 11.20; O 1.87 -3.74 11.24; Mo 4.61 -1.29 -11.28; O 4.43 -3.46 10.89; O -3.55 -4.77 10.94; O 5.62 1.39 11.08; O 3.00 5.31 11.10; O -6.39 -0.98 10.94; Mo 5.28 3.73 -11.22; Mo 6.53 1.27 -11.12; Mo 7.18 -1.17 -11.01; Mo -7.29 1.09 -11.25"}, "run_times": ["relaxations with the learned potential PET-MAD, which propose the guest's sites, 3 runs (128 to 203 atoms): 94 to 1,500 s each on 16 vCPUs (AMD EPYC).", "r²SCAN relaxation, 4 runs (128 to 129 atoms): 162 to 795 s each on 8 vCPUs (AMD EPYC, Intel Xeon).", "r²SCAN single point, with a search for lower electronic states, in the DFT code, 2 runs (128 to 203 atoms): 38 to 187 s each on one H200.", "r²SCAN single point, with a search for lower electronic states, in the DFT code, 9 runs (128 to 204 atoms): 43 to 213 s each on one H100.", "PBEsol stresses of the perfect crystal, for its lattice, in the DFT code (1 atoms): 5 s on 16 vCPUs (AMD EPYC).", "PBEsol single point, with a search for lower electronic states, in the DFT code, 5 runs (128 to 204 atoms): 29 to 116 s each on one H100.", "PBEsol single point, with a search for lower electronic states, in the DFT code (128 atoms): 36 s on one H200.", "RPBE stresses of the perfect crystal, for its lattice, in the DFT code (1 atoms): 4 s on 16 vCPUs (AMD EPYC).", "RPBE single point, with a search for lower electronic states, in the DFT code, 3 runs (128 to 204 atoms): 19 to 150 s each on one H100.", "RPBE single point, with a search for lower electronic states, in the DFT code, 3 runs (128 to 203 atoms): 29 to 124 s each on one H200.", "r²SCAN relaxation, 2 runs (203 atoms): 14 to 48 s each on one H200.", "r²SCAN relaxation, 10 runs (203 to 204 atoms): 393 to 1,079 s each on 16 vCPUs (AMD EPYC, Intel Xeon).", "r²SCAN relaxation, 3 runs (203 to 204 atoms): 16 to 53 s each on one H100."]}